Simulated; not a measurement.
{"material": "amorphous Dy₀.₈Al₀.₂O₁.₅ on GaN", "family": "amorphous insulators on GaN and silicon carbide", "design": {"channel": "GaN", "host": "Dy", "guest": "Al", "share": 0.2, "nitrogen": 0}, "what": "one periodic stack of amorphous Dy₀.₈Al₀.₂O₁.₅ and GaN(0001), with two interfaces", "formula": "Al9Dy35Ga120H18N120O75", "method": "Quenched from the melt with the learned potential PET-MAD, and partly relaxed in r²SCAN (our DFT code) with the channel's inner planes held. The barriers use this stack's line-up, HSE06 edges for the channel, and dielectric-dependent PBE0 edges for the vibrating glass. The channel is two mirrored halves, whose backs are capped with hydrogen and face each other across a gap.", "check_against_measurements": {"summary": "Barriers for holes were compared with 18 photoemission values from three groups, mostly of simple oxides on GaN. A change of insulator within one group's values was 0.63 eV off, against 1.03 eV for predicting no change, but among the metal oxides alone it was hardly better than predicting no change. Barriers for electrons failed the same check (1.6 eV off, no better than no change), and oxynitrides, the interface's own dipole and the other properties are unchecked.", "properties": {"barrier for holes": {"bar": "missed, with an error in a change of 0.63 eV, where 0.5 was allowed and predicting no change gives 1.03", "least_change_taken_as_resolved": "0.65 eV"}}, "failed": {"barrier for electrons": "an error in a change of 1.63 eV, against a bar of 0.50 and 1.60 for predicting no change"}}, "known_limit": "Against 12 measured cases on GaN and SiC, ten of this method's conduction edges were within about 0.8 eV, as often high as low. MgO's was about 3 eV too low, and that of an oxide of Al and Ti 1.5 eV too high. So a change in the barrier for electrons between insulators was no better than predicting none. Where our DFT code holds a lanthanide's 4f shell in the core, it uses pslibrary's PAW files with an added f projector. That projector was set by agreement with VASP, so a repeat in VASP isn't wholly independent.", "caveats": ["The learned potential treated Dy as Y. DFT has Dy with its 4f shell in the core, so the edges leave out any 4f levels.", "By our own rule, a cell is partly crystallised if its cations' strongest Bragg peak is over half a perfect crystal's. Glassy ones have 0.15 to 0.4 of it, and some lie between.", "The hybrid's gaps of these glasses can miss those of real films by about 2 eV either way. Silica's is 9.9 eV against a measured 8.9 (Afanas'ev and Stesmans, 2000), and MgO's barriers on GaN are 2.3 eV for holes and 0.1 for electrons, against a measured 1.2 and 2.8 (Supardan and colleagues, 2019)."], "quench_ps": 13.8, "partly_crystallised": false, "strongest_bragg_peak_of_the_cations": 0.22, "barriers_ev": {"electrons": 1.435, "holes": 1.146}, "r2scan_gap_at_one_k_point_ev": 2.428, "largest_force_left_ev_angstrom": 0.077, "structure_from_learned_potential": {"lattice_angstrom": [[9.567, 5.524, 0.0], [-9.567, 5.524, 0.0], [0.0, 0.0, 46.974]], "sites_fractional": [["Ga", 0.0007, 0.499, 0.5986], ["Ga", 0.1693, 0.8416, 0.5977], ["Ga", 0.9998, 0.9996, 0.5956], ["Ga", 0.1709, 0.3327, 0.5987], ["Ga", 0.335, 0.6673, 0.5942], ["Ga", 0.338, 0.1726, 0.594], ["Ga", 0.5037, 0.5027, 0.5983], ["Ga", 0.6745, 0.8389, 0.5942], ["Ga", 0.5076, 0.9994, 0.5953], ["Ga", 0.6648, 0.3278, 0.5993], ["Ga", 0.8342, 0.6652, 0.599], ["Ga", 0.8396, 0.1711, 0.5998], ["N", 0.1661, 0.67, 0.5845], ["N", 0.3392, 0.0031, 0.5834], ["N", 0.1675, 0.1676, 0.5826], ["N", 0.3344, 0.4975, 0.5837], ["N", 0.5032, 0.8326, 0.5816], ["N", 0.5058, 0.3394, 0.5835], ["N", 0.6705, 0.6677, 0.5836], ["N", 0.8382, 0.007, 0.5829], ["N", 0.6736, 0.1683, 0.5836], ["N", 0.8334, 0.4974, 0.5849], ["N", 0.9997, 0.8319, 0.5836], ["N", 0.0057, 0.3354, 0.5848], ["Ga", 0.1655, 0.6668, 0.5423], ["Ga", 0.3338, 0.9998, 0.5417], ["Ga", 0.1663, 0.1672, 0.5416], ["Ga", 0.3334, 0.4985, 0.5421], ["Ga", 0.5005, 0.8335, 0.5409], ["Ga", 0.502, 0.3352, 0.542], ["Ga", 0.6673, 0.6661, 0.5422], ["Ga", 0.8342, 0.002, 0.5416], ["Ga", 0.6686, 0.1678, 0.5423], ["Ga", 0.8331, 0.4995, 0.543], ["Ga", 0.9995, 0.8325, 0.5421], ["Ga", 0.0006, 0.3333, 0.5429], ["N", 0.0, 0.5, 0.5284], ["N", 0.1667, 0.8333, 0.5284], ["N", 0.0, 0.0, 0.5284], ["N", 0.1667, 0.3333, 0.5284], ["N", 0.3333, 0.6667, 0.5284], ["N", 0.3333, 0.1667, 0.5284], ["N", 0.5, 0.5, 0.5284], ["N", 0.6667, 0.8333, 0.5284], ["N", 0.5, 0.0, 0.5284], ["N", 0.6667, 0.3333, 0.5284], ["N", 0.8333, 0.6667, 0.5284], ["N", 0.8333, 0.1667, 0.5284], ["Ga", 0.0, 0.5, 0.4867], ["Ga", 0.1667, 0.8333, 0.4867], ["Ga", 0.0, 0.0, 0.4867], ["Ga", 0.1667, 0.3333, 0.4867], ["Ga", 0.3333, 0.6667, 0.4867], ["Ga", 0.3333, 0.1667, 0.4867], ["Ga", 0.5, 0.5, 0.4867], ["Ga", 0.6667, 0.8333, 0.4867], ["Ga", 0.5, 0.0, 0.4867], ["Ga", 0.6667, 0.3333, 0.4867], ["Ga", 0.8333, 0.6667, 0.4867], ["Ga", 0.8333, 0.1667, 0.4867], ["N", 0.1667, 0.6667, 0.4731], ["N", 0.3333, 1.0, 0.4731], ["N", 0.1667, 0.1667, 0.4731], ["N", 0.3333, 0.5, 0.4731], ["N", 0.5, 0.8333, 0.4731], ["N", 0.5, 0.3333, 0.4731], ["N", 0.6667, 0.6667, 0.4731], ["N", 0.8333, 1.0, 0.4731], ["N", 0.6667, 0.1667, 0.4731], ["N", 0.8333, 0.5, 0.4731], ["N", 0.0, 0.8333, 0.4731], ["N", 1.0, 0.3333, 0.4731], ["Ga", 0.1667, 0.6667, 0.4314], ["Ga", 0.3333, 1.0, 0.4314], ["Ga", 0.1667, 0.1667, 0.4314], ["Ga", 0.3333, 0.5, 0.4314], ["Ga", 0.5, 0.8333, 0.4314], ["Ga", 0.5, 0.3333, 0.4314], ["Ga", 0.6667, 0.6667, 0.4314], ["Ga", 0.8333, 1.0, 0.4314], ["Ga", 0.6667, 0.1667, 0.4314], ["Ga", 0.8333, 0.5, 0.4314], ["Ga", 0.0, 0.8333, 0.4314], ["Ga", 1.0, 0.3333, 0.4314], ["N", 0.0, 0.5, 0.4178], ["N", 0.1667, 0.8333, 0.4178], ["N", 0.0, 0.0, 0.4178], ["N", 0.1667, 0.3333, 0.4178], ["N", 0.3333, 0.6667, 0.4178], ["N", 0.3333, 0.1667, 0.4178], ["N", 0.5, 0.5, 0.4178], ["N", 0.6667, 0.8333, 0.4178], ["N", 0.5, 0.0, 0.4178], ["N", 0.6667, 0.3333, 0.4178], ["N", 0.8333, 0.6667, 0.4178], ["N", 0.8333, 0.1667, 0.4178], ["Ga", 0.0, 0.5, 0.3761], ["Ga", 0.1667, 0.8333, 0.3761], ["Ga", 0.0, 0.0, 0.3761], ["Ga", 0.1667, 0.3333, 0.3761], ["Ga", 0.3333, 0.6667, 0.3761], ["Ga", 0.3333, 0.1667, 0.3761], ["Ga", 0.5, 0.5, 0.3761], ["Ga", 0.6667, 0.8333, 0.3761], ["Ga", 0.5, 0.0, 0.3761], ["Ga", 0.6667, 0.3333, 0.3761], ["Ga", 0.8333, 0.6667, 0.3761], ["Ga", 0.8333, 0.1667, 0.3761], ["N", 0.1667, 0.6667, 0.3625], ["N", 0.3333, 1.0, 0.3625], ["N", 0.1667, 0.1667, 0.3625], ["N", 0.3333, 0.5, 0.3625], ["N", 0.5, 0.8333, 0.3625], ["N", 0.5, 0.3333, 0.3625], ["N", 0.6667, 0.6667, 0.3625], ["N", 0.8333, 1.0, 0.3625], ["N", 0.6667, 0.1667, 0.3625], ["N", 0.8333, 0.5, 0.3625], ["N", 0.0, 0.8333, 0.3625], ["N", 1.0, 0.3333, 0.3625], ["H", 0.3333, 1.0, 0.3408], ["H", 0.1667, 0.1667, 0.3408], ["H", 0.3333, 0.5, 0.3408], ["H", 0.5, 0.8333, 0.3408], ["H", 0.6667, 0.6667, 0.3408], ["H", 0.6667, 0.1667, 0.3408], ["H", 0.8333, 0.5, 0.3408], ["H", 0.0, 0.8333, 0.3408], ["H", 1.0, 0.3333, 0.3408], ["Ga", 0.9977, 0.4979, 0.9989], ["Ga", 0.1702, 0.8329, 0.0022], ["Ga", 0.0036, 0.9996, 0.0008], ["Ga", 0.1725, 0.3358, 0.0025], ["Ga", 0.338, 0.661, 0.9975], ["Ga", 0.3362, 0.1675, 0.0027], ["Ga", 0.5078, 0.503, 0.9994], ["Ga", 0.6685, 0.8365, 0.0006], ["Ga", 0.5033, 0.9984, 0.9978], ["Ga", 0.6665, 0.3273, 0.0011], ["Ga", 0.835, 0.6652, 0.9994], ["Ga", 0.8427, 0.1664, 0.999], ["N", 0.1688, 0.6626, 0.0122], ["N", 0.3388, 0.9995, 0.0143], ["N", 0.1675, 0.1654, 0.015], ["N", 0.3405, 0.5007, 0.014], ["N", 0.4976, 0.8305, 0.0129], ["N", 0.5035, 0.335, 0.014], ["N", 0.6717, 0.6697, 0.0135], ["N", 0.8387, 0.0005, 0.014], ["N", 0.6725, 0.1625, 0.013], ["N", 0.8334, 0.4984, 0.0136], ["N", 0.0004, 0.8317, 0.0136], ["N", 0.0029, 0.3359, 0.0133], ["Ga", 0.1673, 0.6653, 0.0546], ["Ga", 0.335, 0.9999, 0.0556], ["Ga", 0.1664, 0.1662, 0.0561], ["Ga", 0.3351, 0.5011, 0.0553], ["Ga", 0.499, 0.8329, 0.0546], ["Ga", 0.5008, 0.3344, 0.0555], ["Ga", 0.6674, 0.6671, 0.055], ["Ga", 0.8341, 0.0003, 0.0554], ["Ga", 0.6673, 0.1654, 0.0548], ["Ga", 0.8337, 0.5001, 0.0552], ["Ga", 0.9994, 0.833, 0.0554], ["Ga", 0.9996, 0.3336, 0.0552], ["N", 0.0, 0.5, 0.0689], ["N", 0.1667, 0.8333, 0.0689], ["N", 0.0, 0.0, 0.0689], ["N", 0.1667, 0.3333, 0.0689], ["N", 0.3333, 0.6667, 0.0689], ["N", 0.3333, 0.1667, 0.0689], ["N", 0.5, 0.5, 0.0689], ["N", 0.6667, 0.8333, 0.0689], ["N", 0.5, 0.0, 0.0689], ["N", 0.6667, 0.3333, 0.0689], ["N", 0.8333, 0.6667, 0.0689], ["N", 0.8333, 0.1667, 0.0689], ["Ga", 0.0, 0.5, 0.1106], ["Ga", 0.1667, 0.8333, 0.1106], ["Ga", 0.0, 0.0, 0.1106], ["Ga", 0.1667, 0.3333, 0.1106], ["Ga", 0.3333, 0.6667, 0.1106], ["Ga", 0.3333, 0.1667, 0.1106], ["Ga", 0.5, 0.5, 0.1106], ["Ga", 0.6667, 0.8333, 0.1106], ["Ga", 0.5, 0.0, 0.1106], ["Ga", 0.6667, 0.3333, 0.1106], ["Ga", 0.8333, 0.6667, 0.1106], ["Ga", 0.8333, 0.1667, 0.1106], ["N", 0.1667, 0.6667, 0.1242], ["N", 0.3333, 1.0, 0.1242], ["N", 0.1667, 0.1667, 0.1242], ["N", 0.3333, 0.5, 0.1242], ["N", 0.5, 0.8333, 0.1242], ["N", 0.5, 0.3333, 0.1242], ["N", 0.6667, 0.6667, 0.1242], ["N", 0.8333, 1.0, 0.1242], ["N", 0.6667, 0.1667, 0.1242], ["N", 0.8333, 0.5, 0.1242], ["N", 0.0, 0.8333, 0.1242], ["N", 1.0, 0.3333, 0.1242], ["Ga", 0.1667, 0.6667, 0.1659], ["Ga", 0.3333, 1.0, 0.1659], ["Ga", 0.1667, 0.1667, 0.1659], ["Ga", 0.3333, 0.5, 0.1659], ["Ga", 0.5, 0.8333, 0.1659], ["Ga", 0.5, 0.3333, 0.1659], ["Ga", 0.6667, 0.6667, 0.1659], ["Ga", 0.8333, 1.0, 0.1659], ["Ga", 0.6667, 0.1667, 0.1659], ["Ga", 0.8333, 0.5, 0.1659], ["Ga", 0.0, 0.8333, 0.1659], ["Ga", 1.0, 0.3333, 0.1659], ["N", 0.0, 0.5, 0.1795], ["N", 0.1667, 0.8333, 0.1795], ["N", 0.0, 0.0, 0.1795], ["N", 0.1667, 0.3333, 0.1795], ["N", 0.3333, 0.6667, 0.1795], ["N", 0.3333, 0.1667, 0.1795], ["N", 0.5, 0.5, 0.1795], ["N", 0.6667, 0.8333, 0.1795], ["N", 0.5, 0.0, 0.1795], ["N", 0.6667, 0.3333, 0.1795], ["N", 0.8333, 0.6667, 0.1795], ["N", 0.8333, 0.1667, 0.1795], ["Ga", 0.0, 0.5, 0.2212], ["Ga", 0.1667, 0.8333, 0.2212], ["Ga", 0.0, 0.0, 0.2212], ["Ga", 0.1667, 0.3333, 0.2212], ["Ga", 0.3333, 0.6667, 0.2212], ["Ga", 0.3333, 0.1667, 0.2212], ["Ga", 0.5, 0.5, 0.2212], ["Ga", 0.6667, 0.8333, 0.2212], ["Ga", 0.5, 0.0, 0.2212], ["Ga", 0.6667, 0.3333, 0.2212], ["Ga", 0.8333, 0.6667, 0.2212], ["Ga", 0.8333, 0.1667, 0.2212], ["N", 0.1667, 0.6667, 0.2348], ["N", 0.3333, 1.0, 0.2348], ["N", 0.1667, 0.1667, 0.2348], ["N", 0.3333, 0.5, 0.2348], ["N", 0.5, 0.8333, 0.2348], ["N", 0.5, 0.3333, 0.2348], ["N", 0.6667, 0.6667, 0.2348], ["N", 0.8333, 1.0, 0.2348], ["N", 0.6667, 0.1667, 0.2348], ["N", 0.8333, 0.5, 0.2348], ["N", 0.0, 0.8333, 0.2348], ["N", 1.0, 0.3333, 0.2348], ["H", 0.3333, 1.0, 0.2565], ["H", 0.1667, 0.1667, 0.2565], ["H", 0.3333, 0.5, 0.2565], ["H", 0.5, 0.8333, 0.2565], ["H", 0.6667, 0.6667, 0.2565], ["H", 0.6667, 0.1667, 0.2565], ["H", 0.8333, 0.5, 0.2565], ["H", 0.0, 0.8333, 0.2565], ["H", 1.0, 0.3333, 0.2565], ["O", 0.01, 0.0062, 0.6347], ["O", 0.3421, 0.3016, 0.7097], ["O", 0.1616, 0.8406, 0.9629], ["O", 0.3851, 0.758, 0.853], ["O", 0.4657, 0.1272, 0.6983], ["O", 0.3412, 0.8497, 0.687], ["O", 0.9409, 0.9473, 0.7985], ["O", 0.1476, 0.5814, 0.8982], ["O", 0.8843, 0.1595, 0.9599], ["Dy", 0.8421, 0.0105, 0.8702], ["Al", 0.5893, 0.4387, 0.8951], ["O", 0.1692, 0.3042, 0.6392], ["Dy", 0.7524, 0.2908, 0.8728], ["O", 0.7011, 0.8336, 0.8433], ["O", 0.5195, 0.0163, 0.9586], ["Al", 0.1815, 0.9973, 0.9494], ["O", 0.884, 0.3684, 0.6971], ["Dy", 0.2243, 0.1139, 0.8819], ["Dy", 0.8011, 0.4684, 0.6632], ["O", 0.0105, 0.6755, 0.6854], ["O", 0.5046, 0.5387, 0.6373], ["O", 0.1626, 0.3598, 0.801], ["Al", 0.2099, 0.3176, 0.8337], ["Dy", 0.5022, 0.5588, 0.7704], ["Dy", 0.6944, 0.8051, 0.7172], ["O", 0.2392, 0.9089, 0.854], ["O", 0.8965, 0.8438, 0.7099], ["O", 0.0149, 0.9686, 0.8718], ["O", 0.3175, 0.6284, 0.9583], ["Dy", 0.4848, 0.1642, 0.9328], ["O", 0.9618, 0.669, 0.8348], ["Dy", 0.3059, 0.8163, 0.7828], ["O", 0.6139, 0.3826, 0.8626], ["Dy", 0.5495, 0.2969, 0.7278], ["Dy", 0.2848, 0.958, 0.7197], ["O", 0.153, 0.8916, 0.7893], ["O", 0.2881, 0.2151, 0.8298], ["O", 0.8588, 0.1996, 0.8989], ["Dy", 0.4731, 0.4762, 0.6841], ["O", 0.0349, 0.0172, 0.9593], ["O", 0.6428, 0.3049, 0.6377], ["O", 0.4762, 0.3409, 0.7717], ["Dy", 0.6806, 0.0102, 0.6622], ["O", 0.5215, 0.5229, 0.9601], ["O", 0.9739, 0.5078, 0.9585], ["Dy", 0.6139, 0.137, 0.7841], ["O", 0.7406, 0.4515, 0.9119], ["O", 0.5658, 0.1029, 0.8942], ["O", 0.1583, 0.0572, 0.7411], ["Dy", 0.3486, 0.4308, 0.9327], ["O", 0.6514, 0.4637, 0.6953], ["Al", 0.0434, 0.1766, 0.9466], ["O", 0.4072, 0.0429, 0.7582], ["O", 0.7223, 0.0114, 0.7084], ["Dy", 0.7223, 0.9057, 0.8], ["O", 0.3327, 0.6103, 0.7652], ["Dy", 0.542, 0.3548, 0.8204], ["Dy", 0.3959, 0.0608, 0.6565], ["Dy", 0.9757, 0.8372, 0.6666], ["O", 0.0056, 0.4926, 0.6384], ["O", 0.8511, 0.1744, 0.6396], ["O", 0.5566, 0.5796, 0.8992], ["O", 0.3273, 0.1834, 0.6331], ["Dy", 0.0023, 0.5657, 0.7248], ["O", 0.2543, 0.0076, 0.9163], ["Dy", 0.9224, 0.5489, 0.7969], ["O", 0.3244, 0.1503, 0.9639], ["O", 0.2818, 0.4414, 0.8614], ["O", 0.5218, 0.5465, 0.8168], ["O", 0.732, 0.1175, 0.8415], ["Dy", 0.4703, 0.9809, 0.8499], ["O", 0.6735, 0.8576, 0.9622], ["Dy", 0.8597, 0.2086, 0.7333], ["O", 0.7035, 0.7713, 0.7634], ["Dy", 0.9613, 0.8578, 0.7587], ["O", 0.8098, 0.119, 0.7791], ["O", 0.0132, 0.4295, 0.7623], ["O", 0.2177, 0.7497, 0.7393], ["Dy", 0.1874, 0.6902, 0.658], ["O", 0.1696, 0.0618, 0.6807], ["Al", 0.8057, 0.4821, 0.9472], ["O", 0.1841, 0.5391, 0.6923], ["Al", 0.1722, 0.4982, 0.7815], ["O", 0.669, 0.8445, 0.6335], ["Al", 0.1685, 0.1648, 0.7115], ["O", 0.4273, 0.305, 0.9086], ["O", 0.1805, 0.8662, 0.6374], ["Dy", 0.3551, 0.6832, 0.7158], ["O", 0.0366, 0.2089, 0.848], ["Dy", 0.288, 0.1196, 0.7844], ["O", 0.8392, 0.6613, 0.6382], ["O", 0.3517, 0.6761, 0.6332], ["Al", 0.5122, 0.699, 0.6445], ["Dy", 0.1718, 0.6716, 0.9392], ["O", 0.5, 0.5927, 0.7244], ["O", 0.9672, 0.4185, 0.8519], ["Dy", 0.9208, 0.2622, 0.8162], ["Dy", 0.0739, 0.3603, 0.8851], ["O", 0.9102, 0.6402, 0.7574], ["O", 0.8224, 0.6438, 0.9594], ["O", 0.726, 0.8901, 0.9067], ["O", 0.67, 0.3262, 0.9618], ["Dy", 0.1523, 0.6658, 0.8542], ["O", 0.5317, 0.7304, 0.6808], ["O", 0.5199, 0.9119, 0.7982], ["O", 0.1521, 0.6141, 0.8052], ["O", 0.1327, 0.2252, 0.9131], ["O", 0.7447, 0.3476, 0.8079], ["Dy", 0.5013, 0.6478, 0.8559], ["Dy", 0.6985, 0.0344, 0.9321], ["Dy", 0.0284, 0.337, 0.669], ["O", 0.0414, 0.2134, 0.7061], ["O", 0.7044, 0.2614, 0.7457], ["O", 0.5195, 0.9954, 0.6345], ["Dy", 0.6941, 0.7175, 0.9353], ["Al", 0.1667, 0.1456, 0.6474], ["O", 0.1773, 0.3252, 0.9636], ["Dy", 0.0416, 0.884, 0.8319], ["O", 0.4592, 0.1238, 0.8157]]}, "structure_after_r2scan": {"lattice_angstrom": [[9.567, 5.524, 0.0], [-9.567, 5.524, 0.0], [0.0, 0.0, 46.974]], "sites_fractional": [["Ga", 0.9956, 0.4967, 0.599], ["Ga", 0.1654, 0.8404, 0.5982], ["Ga", 0.9956, 0.9976, 0.5961], ["Ga", 0.1665, 0.3308, 0.5992], ["Ga", 0.3306, 0.6662, 0.5947], ["Ga", 0.3338, 0.1712, 0.595], ["Ga", 0.4994, 0.5014, 0.5989], ["Ga", 0.6699, 0.8364, 0.5945], ["Ga", 0.5042, 0.9988, 0.5959], ["Ga", 0.6609, 0.3273, 0.5995], ["Ga", 0.8308, 0.664, 0.5994], ["Ga", 0.8351, 0.169, 0.6001], ["N", 0.1619, 0.6685, 0.5849], ["N", 0.3358, 0.0023, 0.5839], ["N", 0.1636, 0.1661, 0.5831], ["N", 0.3304, 0.4964, 0.5841], ["N", 0.4995, 0.8316, 0.582], ["N", 0.501, 0.3378, 0.5839], ["N", 0.6668, 0.6658, 0.5839], ["N", 0.834, 0.0048, 0.5833], ["N", 0.6701, 0.1673, 0.5839], ["N", 0.8299, 0.4966, 0.5851], ["N", 0.9964, 0.8309, 0.5839], ["N", 0.0018, 0.3337, 0.5852], ["Ga", 0.1649, 0.6667, 0.5426], ["Ga", 0.3336, 0.9999, 0.5421], ["Ga", 0.166, 0.1671, 0.5418], ["Ga", 0.3329, 0.4983, 0.5424], ["Ga", 0.5001, 0.8335, 0.5411], ["Ga", 0.5013, 0.335, 0.5423], ["Ga", 0.6669, 0.6657, 0.5424], ["Ga", 0.8338, 0.0018, 0.5419], ["Ga", 0.6682, 0.1676, 0.5425], ["Ga", 0.8327, 0.4995, 0.5432], ["Ga", 0.999, 0.8323, 0.5423], ["Ga", 0.0002, 0.3331, 0.5431], ["N", 0.0, 0.5, 0.5284], ["N", 0.1667, 0.8333, 0.5284], ["N", 0.0, 0.0, 0.5284], ["N", 0.1667, 0.3333, 0.5284], ["N", 0.3333, 0.6667, 0.5284], ["N", 0.3333, 0.1667, 0.5284], ["N", 0.5, 0.5, 0.5284], ["N", 0.6667, 0.8333, 0.5284], ["N", 0.5, 0.0, 0.5284], ["N", 0.6667, 0.3333, 0.5284], ["N", 0.8333, 0.6667, 0.5284], ["N", 0.8333, 0.1667, 0.5284], ["Ga", 0.0, 0.5, 0.4867], ["Ga", 0.1667, 0.8333, 0.4867], ["Ga", 0.0, 0.0, 0.4867], ["Ga", 0.1667, 0.3333, 0.4867], ["Ga", 0.3333, 0.6667, 0.4867], ["Ga", 0.3333, 0.1667, 0.4867], ["Ga", 0.5, 0.5, 0.4867], ["Ga", 0.6667, 0.8333, 0.4867], ["Ga", 0.5, 0.0, 0.4867], ["Ga", 0.6667, 0.3333, 0.4867], ["Ga", 0.8333, 0.6667, 0.4867], ["Ga", 0.8333, 0.1667, 0.4867], ["N", 0.1667, 0.6667, 0.4731], ["N", 0.3333, 1.0, 0.4731], ["N", 0.1667, 0.1667, 0.4731], ["N", 0.3333, 0.5, 0.4731], ["N", 0.5, 0.8333, 0.4731], ["N", 0.5, 0.3333, 0.4731], ["N", 0.6667, 0.6667, 0.4731], ["N", 0.8333, 1.0, 0.4731], ["N", 0.6667, 0.1667, 0.4731], ["N", 0.8333, 0.5, 0.4731], ["N", 0.0, 0.8333, 0.4731], ["N", 1.0, 0.3333, 0.4731], ["Ga", 0.1667, 0.6667, 0.4314], ["Ga", 0.3333, 1.0, 0.4314], ["Ga", 0.1667, 0.1667, 0.4314], ["Ga", 0.3333, 0.5, 0.4314], ["Ga", 0.5, 0.8333, 0.4314], ["Ga", 0.5, 0.3333, 0.4314], ["Ga", 0.6667, 0.6667, 0.4314], ["Ga", 0.8333, 1.0, 0.4314], ["Ga", 0.6667, 0.1667, 0.4314], ["Ga", 0.8333, 0.5, 0.4314], ["Ga", 0.0, 0.8333, 0.4314], ["Ga", 1.0, 0.3333, 0.4314], ["N", 0.0, 0.5, 0.4178], ["N", 0.1667, 0.8333, 0.4178], ["N", 0.0, 0.0, 0.4178], ["N", 0.1667, 0.3333, 0.4178], ["N", 0.3333, 0.6667, 0.4178], ["N", 0.3333, 0.1667, 0.4178], ["N", 0.5, 0.5, 0.4178], ["N", 0.6667, 0.8333, 0.4178], ["N", 0.5, 0.0, 0.4178], ["N", 0.6667, 0.3333, 0.4178], ["N", 0.8333, 0.6667, 0.4178], ["N", 0.8333, 0.1667, 0.4178], ["Ga", 0.0, 0.5, 0.3761], ["Ga", 0.1667, 0.8333, 0.3761], ["Ga", 0.0, 0.0, 0.3761], ["Ga", 0.1667, 0.3333, 0.3761], ["Ga", 0.3333, 0.6667, 0.3761], ["Ga", 0.3333, 0.1667, 0.3761], ["Ga", 0.5, 0.5, 0.3761], ["Ga", 0.6667, 0.8333, 0.3761], ["Ga", 0.5, 0.0, 0.3761], ["Ga", 0.6667, 0.3333, 0.3761], ["Ga", 0.8333, 0.6667, 0.3761], ["Ga", 0.8333, 0.1667, 0.3761], ["N", 0.1667, 0.6667, 0.3625], ["N", 0.3333, 1.0, 0.3625], ["N", 0.1667, 0.1667, 0.3625], ["N", 0.3333, 0.5, 0.3625], ["N", 0.5, 0.8333, 0.3625], ["N", 0.5, 0.3333, 0.3625], ["N", 0.6667, 0.6667, 0.3625], ["N", 0.8333, 1.0, 0.3625], ["N", 0.6667, 0.1667, 0.3625], ["N", 0.8333, 0.5, 0.3625], ["N", 0.0, 0.8333, 0.3625], ["N", 1.0, 0.3333, 0.3625], ["H", 0.3333, 1.0, 0.3408], ["H", 0.1667, 0.1667, 0.3408], ["H", 0.3333, 0.5, 0.3408], ["H", 0.5, 0.8333, 0.3408], ["H", 0.6667, 0.6667, 0.3408], ["H", 0.6667, 0.1667, 0.3408], ["H", 0.8333, 0.5, 0.3408], ["H", 0.0, 0.8333, 0.3408], ["H", 1.0, 0.3333, 0.3408], ["Ga", 0.9935, 0.4983, 0.9989], ["Ga", 0.1682, 0.8339, 0.0015], ["Ga", 0.0019, 0.0001, 0.0008], ["Ga", 0.1717, 0.3363, 0.0024], ["Ga", 0.3339, 0.6609, 0.9968], ["Ga", 0.3342, 0.1668, 0.0019], ["Ga", 0.5054, 0.5043, 0.999], ["Ga", 0.6666, 0.836, 0.9998], ["Ga", 0.5012, 0.9991, 0.9967], ["Ga", 0.6635, 0.3276, 0.9996], ["Ga", 0.8332, 0.668, 0.0013], ["Ga", 0.8409, 0.1672, 0.9987], ["N", 0.1658, 0.6631, 0.0119], ["N", 0.3375, 0.9993, 0.0139], ["N", 0.1667, 0.1659, 0.0149], ["N", 0.3385, 0.5023, 0.0138], ["N", 0.4956, 0.831, 0.0121], ["N", 0.5014, 0.3352, 0.0133], ["N", 0.6681, 0.6703, 0.014], ["N", 0.8367, 0.0012, 0.0137], ["N", 0.6707, 0.1638, 0.0121], ["N", 0.8297, 0.4975, 0.0138], ["N", 0.0011, 0.8343, 0.014], ["N", 0.0015, 0.3366, 0.013], ["Ga", 0.167, 0.6656, 0.0544], ["Ga", 0.335, 0.9999, 0.0552], ["Ga", 0.1665, 0.1663, 0.0559], ["Ga", 0.335, 0.5015, 0.0551], ["Ga", 0.4986, 0.833, 0.0541], ["Ga", 0.5006, 0.3344, 0.055], ["Ga", 0.6664, 0.6672, 0.0552], ["Ga", 0.8337, 0.0002, 0.0551], ["Ga", 0.667, 0.1657, 0.0543], ["Ga", 0.8328, 0.4993, 0.0552], ["Ga", 0.9999, 0.8337, 0.0556], ["Ga", 0.9994, 0.3337, 0.055], ["N", 0.0, 0.5, 0.0689], ["N", 0.1667, 0.8333, 0.0689], ["N", 0.0, 0.0, 0.0689], ["N", 0.1667, 0.3333, 0.0689], ["N", 0.3333, 0.6667, 0.0689], ["N", 0.3333, 0.1667, 0.0689], ["N", 0.5, 0.5, 0.0689], ["N", 0.6667, 0.8333, 0.0689], ["N", 0.5, 0.0, 0.0689], ["N", 0.6667, 0.3333, 0.0689], ["N", 0.8333, 0.6667, 0.0689], ["N", 0.8333, 0.1667, 0.0689], ["Ga", 0.0, 0.5, 0.1106], ["Ga", 0.1667, 0.8333, 0.1106], ["Ga", 0.0, 0.0, 0.1106], ["Ga", 0.1667, 0.3333, 0.1106], ["Ga", 0.3333, 0.6667, 0.1106], ["Ga", 0.3333, 0.1667, 0.1106], ["Ga", 0.5, 0.5, 0.1106], ["Ga", 0.6667, 0.8333, 0.1106], ["Ga", 0.5, 0.0, 0.1106], ["Ga", 0.6667, 0.3333, 0.1106], ["Ga", 0.8333, 0.6667, 0.1106], ["Ga", 0.8333, 0.1667, 0.1106], ["N", 0.1667, 0.6667, 0.1242], ["N", 0.3333, 1.0, 0.1242], ["N", 0.1667, 0.1667, 0.1242], ["N", 0.3333, 0.5, 0.1242], ["N", 0.5, 0.8333, 0.1242], ["N", 0.5, 0.3333, 0.1242], ["N", 0.6667, 0.6667, 0.1242], ["N", 0.8333, 1.0, 0.1242], ["N", 0.6667, 0.1667, 0.1242], ["N", 0.8333, 0.5, 0.1242], ["N", 0.0, 0.8333, 0.1242], ["N", 1.0, 0.3333, 0.1242], ["Ga", 0.1667, 0.6667, 0.1659], ["Ga", 0.3333, 1.0, 0.1659], ["Ga", 0.1667, 0.1667, 0.1659], ["Ga", 0.3333, 0.5, 0.1659], ["Ga", 0.5, 0.8333, 0.1659], ["Ga", 0.5, 0.3333, 0.1659], ["Ga", 0.6667, 0.6667, 0.1659], ["Ga", 0.8333, 1.0, 0.1659], ["Ga", 0.6667, 0.1667, 0.1659], ["Ga", 0.8333, 0.5, 0.1659], ["Ga", 0.0, 0.8333, 0.1659], ["Ga", 1.0, 0.3333, 0.1659], ["N", 0.0, 0.5, 0.1795], ["N", 0.1667, 0.8333, 0.1795], ["N", 0.0, 0.0, 0.1795], ["N", 0.1667, 0.3333, 0.1795], ["N", 0.3333, 0.6667, 0.1795], ["N", 0.3333, 0.1667, 0.1795], ["N", 0.5, 0.5, 0.1795], ["N", 0.6667, 0.8333, 0.1795], ["N", 0.5, 0.0, 0.1795], ["N", 0.6667, 0.3333, 0.1795], ["N", 0.8333, 0.6667, 0.1795], ["N", 0.8333, 0.1667, 0.1795], ["Ga", 0.0, 0.5, 0.2212], ["Ga", 0.1667, 0.8333, 0.2212], ["Ga", 0.0, 0.0, 0.2212], ["Ga", 0.1667, 0.3333, 0.2212], ["Ga", 0.3333, 0.6667, 0.2212], ["Ga", 0.3333, 0.1667, 0.2212], ["Ga", 0.5, 0.5, 0.2212], ["Ga", 0.6667, 0.8333, 0.2212], ["Ga", 0.5, 0.0, 0.2212], ["Ga", 0.6667, 0.3333, 0.2212], ["Ga", 0.8333, 0.6667, 0.2212], ["Ga", 0.8333, 0.1667, 0.2212], ["N", 0.1667, 0.6667, 0.2348], ["N", 0.3333, 1.0, 0.2348], ["N", 0.1667, 0.1667, 0.2348], ["N", 0.3333, 0.5, 0.2348], ["N", 0.5, 0.8333, 0.2348], ["N", 0.5, 0.3333, 0.2348], ["N", 0.6667, 0.6667, 0.2348], ["N", 0.8333, 1.0, 0.2348], ["N", 0.6667, 0.1667, 0.2348], ["N", 0.8333, 0.5, 0.2348], ["N", 0.0, 0.8333, 0.2348], ["N", 1.0, 0.3333, 0.2348], ["H", 0.3333, 1.0, 0.2565], ["H", 0.1667, 0.1667, 0.2565], ["H", 0.3333, 0.5, 0.2565], ["H", 0.5, 0.8333, 0.2565], ["H", 0.6667, 0.6667, 0.2565], ["H", 0.6667, 0.1667, 0.2565], ["H", 0.8333, 0.5, 0.2565], ["H", 0.0, 0.8333, 0.2565], ["H", 1.0, 0.3333, 0.2565], ["O", 0.0026, 0.0012, 0.6354], ["O", 0.3267, 0.2975, 0.711], ["O", 0.158, 0.8404, 0.9619], ["O", 0.3649, 0.7444, 0.8556], ["O", 0.4527, 0.1241, 0.6996], ["O", 0.3271, 0.8483, 0.6875], ["O", 0.9251, 0.9542, 0.8003], ["O", 0.1153, 0.5675, 0.8976], ["O", 0.8808, 0.1617, 0.9592], ["Dy", 0.8298, 0.001, 0.8688], ["Al", 0.5812, 0.4465, 0.8955], ["O", 0.1596, 0.2993, 0.64], ["Dy", 0.7302, 0.2678, 0.8626], ["O", 0.6858, 0.8193, 0.8437], ["O", 0.5176, 0.0175, 0.9574], ["Al", 0.1763, 0.9964, 0.9485], ["O", 0.8722, 0.366, 0.6978], ["Dy", 0.208, 0.1335, 0.8822], ["Dy", 0.7901, 0.4671, 0.6643], ["O", 0.9996, 0.6707, 0.6868], ["O", 0.4962, 0.5352, 0.6381], ["O", 0.1685, 0.3621, 0.801], ["Al", 0.212, 0.3251, 0.8347], ["Dy", 0.4812, 0.5505, 0.7712], ["Dy", 0.6813, 0.7987, 0.7188], ["O", 0.2165, 0.8827, 0.8498], ["O", 0.8844, 0.838, 0.7116], ["O", 0.0064, 0.9649, 0.8722], ["O", 0.305, 0.6255, 0.9574], ["Dy", 0.4732, 0.1574, 0.9298], ["O", 0.9402, 0.6562, 0.8345], ["Dy", 0.2836, 0.8149, 0.7833], ["O", 0.6095, 0.3851, 0.864], ["Dy", 0.5353, 0.2938, 0.729], ["Dy", 0.2687, 0.9578, 0.7203], ["O", 0.1343, 0.8926, 0.7897], ["O", 0.2834, 0.2161, 0.8322], ["O", 0.8335, 0.1893, 0.8945], ["Dy", 0.4593, 0.4733, 0.6854], ["O", 0.0335, 0.0197, 0.9595], ["O", 0.6383, 0.3075, 0.6378], ["O", 0.4619, 0.338, 0.7728], ["Dy", 0.6736, 0.003, 0.6623], ["O", 0.5145, 0.528, 0.9599], ["O", 0.964, 0.5087, 0.9587], ["Dy", 0.5999, 0.1325, 0.7855], ["O", 0.737, 0.5106, 0.9148], ["O", 0.5435, 0.0977, 0.8888], ["O", 0.1414, 0.0537, 0.7424], ["Dy", 0.3433, 0.4436, 0.9318], ["O", 0.6375, 0.4601, 0.6963], ["Al", 0.0409, 0.1782, 0.9472], ["O", 0.3919, 0.0415, 0.759], ["O", 0.705, 0.0029, 0.7091], ["Dy", 0.6988, 0.8965, 0.8011], ["O", 0.3177, 0.6101, 0.7648], ["Dy", 0.5217, 0.3493, 0.8223], ["Dy", 0.3849, 0.0513, 0.6577], ["Dy", 0.9658, 0.8331, 0.6679], ["O", 0.9958, 0.4889, 0.639], ["O", 0.8432, 0.1701, 0.6401], ["O", 0.5352, 0.5799, 0.8995], ["O", 0.3172, 0.1752, 0.634], ["Dy", 0.9887, 0.5614, 0.7264], ["O", 0.2437, 0.0152, 0.9144], ["Dy", 0.9031, 0.5246, 0.7989], ["O", 0.3224, 0.1434, 0.9634], ["O", 0.2694, 0.4331, 0.8648], ["O", 0.4871, 0.5318, 0.8181], ["O", 0.7301, 0.0983, 0.8359], ["Dy", 0.4407, 0.9633, 0.849], ["O", 0.675, 0.8558, 0.9614], ["Dy", 0.8386, 0.1996, 0.7328], ["O", 0.6871, 0.7598, 0.765], ["Dy", 0.946, 0.8522, 0.7609], ["O", 0.788, 0.1026, 0.7765], ["O", 0.9969, 0.4146, 0.7659], ["O", 0.2012, 0.7476, 0.7395], ["Dy", 0.1754, 0.685, 0.6587], ["O", 0.1573, 0.0575, 0.682], ["Al", 0.7982, 0.4942, 0.948], ["O", 0.1745, 0.5363, 0.6931], ["Al", 0.1633, 0.4975, 0.7825], ["O", 0.6606, 0.8393, 0.6339], ["Al", 0.1531, 0.1609, 0.7125], ["O", 0.4211, 0.3102, 0.9095], ["O", 0.1725, 0.8624, 0.638], ["Dy", 0.3439, 0.6852, 0.7163], ["O", 0.0377, 0.2046, 0.8478], ["Dy", 0.2744, 0.1197, 0.7855], ["O", 0.8347, 0.6601, 0.6387], ["O", 0.3435, 0.675, 0.6339], ["Al", 0.5031, 0.6949, 0.6452], ["Dy", 0.1562, 0.6655, 0.9383], ["O", 0.485, 0.589, 0.7252], ["O", 0.9554, 0.4016, 0.8456], ["Dy", 0.9266, 0.2365, 0.8118], ["Dy", 0.049, 0.3513, 0.8838], ["O", 0.9017, 0.634, 0.7603], ["O", 0.8224, 0.6543, 0.9623], ["O", 0.7229, 0.8869, 0.9062], ["O", 0.6641, 0.33, 0.9599], ["Dy", 0.1328, 0.6528, 0.8534], ["O", 0.522, 0.7281, 0.6815], ["O", 0.4963, 0.9041, 0.7999], ["O", 0.1413, 0.6127, 0.8055], ["O", 0.1155, 0.2262, 0.9127], ["O", 0.7157, 0.3313, 0.812], ["Dy", 0.4851, 0.6421, 0.8572], ["Dy", 0.6962, 0.0299, 0.932], ["Dy", 0.0171, 0.334, 0.6695], ["O", 0.0258, 0.2085, 0.7064], ["O", 0.6938, 0.2649, 0.7477], ["O", 0.5141, 0.9944, 0.6351], ["Dy", 0.6938, 0.7104, 0.9338], ["Al", 0.1578, 0.1413, 0.6483], ["O", 0.1774, 0.3244, 0.9636], ["Dy", 0.023, 0.8729, 0.8327], ["O", 0.4399, 0.1174, 0.8161]]}, "definitions": "The barrier for holes is the channel's valence edge less the insulator's, and that for electrons is the insulator's conduction edge less the channel's. By our own rule, the glass's valence edge passes over one filled level for every 20 anions, which in oxides usually puts it 0.2 to 0.7 eV under the highest, and with nitrogen can put it further. Its conduction edge passes over up to as many empty levels that are spread over fewer than ten atoms.", "run_times": ["r²SCAN and HSE06 on the channel's crystal in our DFT code (4 atoms): 11 s on 16 vCPUs (Intel Xeon).", "melt, quench and vibrations of the glass with PET-MAD, 6 runs (100 atoms): 2,158 to 2,478 s each on 4 vCPUs (AMD EPYC).", "r²SCAN relaxation of the glass in our DFT code, 6 runs (100 atoms): 211 to 619 s each on 16 vCPUs (AMD EPYC).", "levels of the glass in our DFT code, once with HSE06 and twice with dielectric-dependent PBE0, 6 runs (100 atoms): 226 to 355 s each on 16 vCPUs (AMD EPYC, Intel Xeon).", "melt and quench of the insulator on the channel with PET-MAD, 10 runs (287 atoms): 733 to 1,609 s each on 16 vCPUs (AMD EPYC, Intel Xeon).", "r²SCAN relaxation of the stack in our DFT code, 10 runs (377 atoms): 298 to 731 s each on 16 vCPUs (AMD EPYC, Intel Xeon)."]}